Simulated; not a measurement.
{"formula": "NiSn", "space_group": "P6_3/mmc", "property": "Mössbauer parameters", "of": {"nucleus": "119Sn"}, "method": {"name": "r²SCAN", "program": "dft", "known_error": "In our tests its isomer shifts missed 27 measured ones by 0.12 mm/s on average, and its splittings were typically a quarter off, and too large for tin(II)."}, "notes": ["The parameters are for atoms at rest. Velocities are for the γ ray of 23.87 keV. The splitting has the sign of eQVzz, for the excited level's tabulated quadrupole moment Q of −132 mb (Stone, IAEA, INDC(NDS)-0833, 2021).", "The isomer shift is against CaSnO₃ or SnO₂, from the density at the nucleus by a straight line that is fitted to the measured shifts of 27 sites. How well it ranks similar crystals hasn't been tested.", "Spin–orbit coupling is left out, which can move the gradients at and beside Sn. In our tests it moved some heavy elements' by next to nothing, and Bi's in Bi₂Se₃ by over half."], "values": {"sites": {"Sn": {"isomer_shift_mm_per_s": 1.85, "quadrupole_splitting_mm_per_s": -0.75, "Vzz_1e21_V_per_m2": 9.07, "asymmetry": 0, "Vzz_axis": "along c"}}}, "structure": {"cell": {"a": 3.948, "c": 5.038}, "sites": [["Ni", "2a", 0, 0, 0], ["Sn", "2c", "1/3", "2/3", 0.25]], "relaxed_in": "r²SCAN", "starting_structure": "a calculated one from the Open Quantum Materials Database"}, "ground_state": {"method": "r²SCAN", "program": "dft", "energy_above_hull_meV_per_atom": 0, "magnetic_order": "none"}, "notes_on_the_results": {"notes": ["By Löwdin's projections, Sn's valence shell holds 1.53 s and 2.76 p electrons, of which the p orbital along the axis of Vzz holds 0.86 electrons, and the two across it 0.95 each on average. These counts move charge from anions to cations, so they compare only between sites with like neighbours, and to about 0.03 electron. In our tests an imbalance of under 0.2 electron followed the gradient poorly. In a few test crystals an s electron was worth about +3.6 mm/s of shift, and a p electron −0.4."]}, "run_times": {"this_property": ["r²SCAN single point with electric field gradients (4 atoms, 17,248 k-points): 15 s on 16 vCPUs (AMD EPYC).", "r²SCAN single point with electric field gradients (4 atoms, 7,056 k-points): 20 s on 4 vCPUs (AMD EPYC).", "r²SCAN single point (4 atoms, 3,757 k-points): 14 s on 4 vCPUs (AMD EPYC).", "Together these used 6.3 vCPU-minutes."]}}